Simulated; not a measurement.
{"material": "amorphous Hf₈₄Si₁₆ oxide", "family": "amorphous high-κ oxides", "design": {"base": "Hf", "second": "Si", "second_percent": 16, "third": null, "third_percent": 0, "fourth": null, "fourth_percent": 0, "nitrogen": 0}, "nominal_atomic_percent": {"Hf": 28.0, "O": 66.67, "Si": 5.33}, "method": "One cell of this glass, which learned potentials quenched from the melt and DFT then relaxed. One cell's values scatter about the glass's. Springs kept the hot anions from pairing. So fast a quench leaves more disorder than a real glass has, and the composition may really crystallise or unmix. VASP then calculated the cells in r²SCAN+rVV10 at one k-point, without spin. A cell counts as relaxed if no force is over 0.15 eV/Å. A learned potential proposes how the ions follow a strain or a field, and directions in which it slides are pinned. That can leave one cell's modulus a fifth too high. The moduli are Voigt's averages, an upper bound. Neighbours are counted within 1.32 times the cation's usual distance to its three nearest anions, and their means are over the cations. The mean bond length averages each kind of bond's median. The formation energy is from the elements' crystals and molecules, whose runs had their own cutoff and k-meshes, with no correction. The electrons' responses are plain r²SCAN's. The spectrum is of independent electrons on a finer mesh, with the empty bands raised by HSE06's shift. Tauc's line is fitted where α is 30,000 to 200,000 per cm, and no gap is given where it ends well below the cells' lowest transitions. The index is at 633 nm, from ε∞ in a finite field, with that spectrum's dispersion.", "check_against_measurements": {"summary": "Against measurements on dense films and bulk glasses of oxides and oxynitrides, this method's mean error, and its root-mean-square error in a change, were: density 1% low and 5% (45 cases); Young's modulus 18% low and 21% (29 cases); index 1% high and 3% (34 cases); dielectric constant κ 3% low and 37% (76 cases); Tauc gap 13% low and 23% (31 cases, and 1 with no value). Over amorphous materials of all sorts, they were 1% high and 2% for 50 bond lengths, and 1% high and 13% for 53 coordination numbers. No formation energy or thermal conductivity was compared.", "properties": {"density": {"bar": "met", "least_change_taken_as_resolved": "12%"}, "Young's modulus": {"bar": "missed, with an error in a change of 21% (23% among films), against a bar of 11% and 64% for predicting no change", "least_change_taken_as_resolved": "26%"}, "refractive index": {"bar": "missed, with an error in a change of 4.1% among films, against a bar of 3.5% and 19% for predicting no change", "least_change_taken_as_resolved": "7%"}, "dielectric constant κ": {"bar": "missed, with an error in a change of 37% (45% among films), against a bar of 15% and 90% for predicting no change", "least_change_taken_as_resolved": "57%"}, "Tauc gap": {"bar": "missed, with an error in a change of 23%, against a bar of 9% and 39% for predicting no change", "least_change_taken_as_resolved": "26%"}, "mean bond length": {"bar": "missed, with an error in a change of 2.7% among films, against a bar of 2% and 22% for predicting no change", "least_change_taken_as_resolved": "4%"}, "mean coordination number": {"bar": "missed, with an error in a change of 13% (15% among films), against a bar of 10% and 69% for predicting no change", "least_change_taken_as_resolved": "17%"}}}, "atoms_in_the_cell": {"Hf": 28, "O": 68, "Si": 6}, "density_g_per_cm3": 8.106, "youngs_modulus_gpa": 132.006, "mean_coordination": 5.706, "mean_bond_length_angstrom": 2.033, "formation_energy_ev_per_atom": -3.586, "bulk_modulus_gpa": 118.402, "shear_modulus_gpa": 50.223, "failures": [], "structure_from_the_learned_potential": {"cubic_cell_side_angstrom": 10.883, "positions_angstrom": {"Hf": [[1.304, 2.856, 5.255], [0.184, 8.482, 5.184], [7.085, 1.803, 1.752], [4.669, 6.308, 2.314], [2.525, 9.441, 7.601], [1.759, 0.248, 2.884], [6.055, 1.483, 5.472], [7.763, 5.535, 1.055], [1.342, 9.801, 10.495], [3.187, 1.626, 7.981], [9.568, 0.56, 4.231], [4.022, 2.572, 2.51], [8.925, 2.128, 7.022], [4.565, 9.096, 4.52], [4.607, 0.382, 0.217], [2.908, 6.376, 5.611], [8.898, 5.837, 6.848], [9.463, 9.316, 7.834], [7.843, 8.167, 4.368], [6.807, 9.033, 1.207], [7.676, 4.441, 3.932], [9.277, 0.581, 10.221], [2.24, 4.711, 8.742], [0.205, 5.725, 3.837], [10.108, 3.141, 2.115], [4.15, 8.134, 10.266], [9.912, 8.777, 1.723], [6.205, 8.401, 7.693]], "O": [[3.138, 6.976, 0.958], [9.043, 2.706, 9.048], [0.971, 3.04, 1.106], [6.292, 8.268, 5.747], [2.631, 2.587, 9.8], [8.583, 9.942, 0.577], [4.209, 4.678, 9.134], [4.406, 9.046, 8.29], [5.187, 10.684, 5.592], [7.079, 10.118, 8.172], [9.26, 5.065, 2.761], [2.556, 1.985, 3.946], [6.247, 8.705, 3.196], [0.455, 10.239, 4.331], [8.843, 3.956, 6.142], [10.543, 1.683, 5.826], [1.493, 7.282, 4.329], [10.871, 1.417, 2.988], [5.518, 6.907, 8.948], [9.102, 9.161, 5.717], [2.614, 0.361, 6.633], [6.046, 10.878, 1.64], [8.998, 1.803, 0.96], [8.202, 7.654, 7.826], [5.681, 9.504, 10.465], [7.895, 6.217, 5.042], [3.237, 9.963, 3.425], [0.557, 7.825, 0.668], [6.902, 1.764, 7.534], [6.631, 5.909, 2.848], [8.697, 9.886, 3.168], [1.991, 3.147, 7.211], [4.161, 7.092, 4.003], [10.438, 6.486, 5.866], [5.63, 7.335, 0.806], [3.978, 4.495, 2.393], [9.354, 0.403, 8.106], [5.235, 2.255, 0.882], [7.222, 0.998, 10.142], [9.575, 5.296, 8.642], [9.908, 7.675, 3.521], [4.927, 0.899, 9.031], [0.589, 10.145, 1.525], [6.411, 4.685, 7.736], [10.32, 9.56, 9.667], [8.453, 2.317, 3.41], [1.036, 5.702, 2.064], [0.437, 3.565, 9.487], [3.218, 8.445, 5.97], [5.65, 1.891, 3.498], [6.692, 5.047, 10.344], [8.339, 7.503, 1.25], [7.145, 3.795, 1.944], [8.004, 0.96, 5.516], [1.581, 5.673, 10.308], [2.179, 6.144, 7.447], [4.658, 2.652, 6.733], [4.495, 5.313, 6.113], [3.017, 1.118, 1.452], [1.848, 4.803, 4.919], [0.481, 9.012, 7.136], [6.358, 3.666, 5.292], [10.829, 3.702, 3.997], [2.224, 8.335, 9.39], [3.299, 9.683, 0.428], [0.416, 1.039, 10.388], [2.369, 0.028, 9.094], [9.396, 4.432, 0.284]], "Si": [[6.533, 0.713, 8.713], [9.744, 4.054, 9.619], [5.701, 5.288, 9.111], [1.55, 6.522, 0.776], [1.18, 2.472, 10.514], [5.415, 4.117, 6.539]]}}, "structure_relaxed_by_dft": {"cubic_cell_side_angstrom": 10.861, "positions_angstrom": {"Hf": [[1.293, 2.844, 5.236], [0.18, 8.463, 5.179], [7.072, 1.803, 1.724], [4.67, 6.302, 2.317], [2.51, 9.41, 7.589], [1.752, 0.256, 2.876], [6.034, 1.48, 5.457], [7.757, 5.528, 1.067], [1.345, 9.778, 10.484], [3.171, 1.617, 7.952], [9.542, 0.562, 4.227], [4.01, 2.565, 2.488], [8.912, 2.12, 7.01], [4.555, 9.077, 4.513], [4.583, 0.383, 0.196], [2.894, 6.366, 5.589], [8.86, 5.823, 6.837], [9.44, 9.291, 7.831], [7.816, 8.144, 4.357], [6.789, 9.025, 1.198], [7.675, 4.416, 3.933], [9.273, 0.587, 10.202], [2.237, 4.709, 8.71], [0.182, 5.713, 3.841], [10.106, 3.144, 2.106], [4.139, 8.106, 10.241], [9.89, 8.769, 1.728], [6.197, 8.393, 7.683]], "O": [[3.132, 6.948, 0.97], [9.034, 2.701, 9.032], [1.005, 3.028, 1.119], [6.277, 8.246, 5.736], [2.654, 2.572, 9.776], [8.563, 9.948, 0.588], [4.211, 4.668, 9.104], [4.389, 9.014, 8.271], [5.171, 10.655, 5.609], [7.082, 10.104, 8.165], [9.235, 5.062, 2.752], [2.556, 1.987, 3.926], [6.221, 8.695, 3.187], [0.451, 10.213, 4.305], [8.81, 3.942, 6.109], [10.52, 1.67, 5.813], [1.481, 7.267, 4.31], [10.858, 1.427, 2.995], [5.525, 6.891, 8.933], [9.08, 9.15, 5.708], [2.573, 0.355, 6.61], [6.019, 0.002, 1.624], [8.998, 1.818, 0.951], [8.176, 7.628, 7.81], [5.673, 9.488, 10.426], [7.871, 6.197, 5.038], [3.233, 9.943, 3.408], [0.57, 7.814, 0.694], [6.897, 1.77, 7.517], [6.633, 5.912, 2.846], [8.666, 9.869, 3.163], [1.974, 3.145, 7.189], [4.156, 7.073, 4.011], [10.406, 6.467, 5.853], [5.621, 7.32, 0.8], [3.984, 4.491, 2.416], [9.346, 0.401, 8.087], [5.217, 2.252, 0.862], [7.21, 1.014, 10.13], [9.575, 5.288, 8.617], [9.874, 7.659, 3.525], [4.918, 0.888, 8.992], [0.574, 10.143, 1.519], [6.424, 4.69, 7.707], [10.291, 9.536, 9.664], [8.436, 2.308, 3.387], [1.009, 5.661, 2.059], [0.453, 3.554, 9.478], [3.19, 8.436, 5.947], [5.632, 1.876, 3.48], [6.7, 5.02, 10.323], [8.322, 7.502, 1.251], [7.119, 3.792, 1.941], [7.98, 0.966, 5.498], [1.586, 5.667, 10.281], [2.177, 6.161, 7.437], [4.647, 2.643, 6.728], [4.478, 5.304, 6.113], [3.0, 1.107, 1.427], [1.824, 4.79, 4.919], [0.47, 8.984, 7.13], [6.332, 3.653, 5.268], [10.776, 3.694, 4.007], [2.21, 8.31, 9.375], [3.296, 9.645, 0.432], [0.43, 1.038, 10.362], [2.381, 0.024, 9.083], [9.395, 4.429, 0.289]], "Si": [[6.525, 0.722, 8.697], [9.739, 4.05, 9.602], [5.709, 5.271, 9.095], [1.544, 6.495, 0.786], [1.209, 2.464, 10.502], [5.407, 4.108, 6.527]]}}, "run_times": ["melt and quench on the learned potential PET-MAD-S 1.6 (with VASP's single points, to correct its pressure), 6 runs (99 to 102 atoms): 6,690 to 10,860 s each on 4 vCPUs (AMD EPYC).", "r²SCAN+rVV10 relaxation in VASP, 6 runs (99 to 102 atoms): 252 to 539 s each on 16 vCPUs (AMD EPYC, Intel Xeon).", "r²SCAN response to a field in VASP, 4 runs (99 to 102 atoms): 1,582 to 2,140 s each on 16 vCPUs (AMD EPYC).", "r²SCAN+rVV10 force constants in VASP, 4 runs (99 to 102 atoms): 474 to 794 s each on 16 vCPUs (AMD EPYC, Intel Xeon).", "r²SCAN+rVV10 elastic constants in VASP, 6 runs (99 to 102 atoms): 864 to 1,486 s each on 16 vCPUs (AMD EPYC).", "HSE06 levels in VASP, 4 runs (99 to 102 atoms): 185 to 325 s each on 16 vCPUs (AMD EPYC, Intel Xeon).", "r²SCAN optical spectrum in VASP, 4 runs (99 to 102 atoms): 475 to 948 s each on 16 vCPUs (AMD EPYC, Intel Xeon)."]}